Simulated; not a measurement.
{"formula": "SrIrO4", "space_group": "C2/c", "property": "band gap", "method": {"name": "HSE06, without phonons or spin–orbit coupling", "program": "dft", "known_error": "In our one test on a magnet of a 4d or 5d metal HSE06's gap was about 2 eV wider than the measured one, and in 44 magnetic insulators of 3d metals it missed by 0.7 eV on average."}, "notes": ["Spin–orbit coupling, which is left out, may change this gap.", "The remaining notes are on the crystal's structure and ground state.", "The magnetic orders were compared without spin–orbit coupling, which is strong on Ir, and can change which is lowest.", "r²SCAN can choose the wrong magnetic order, or give one to a crystal that really has none."], "caution": "The crystal's structure or ground state is in some doubt; see the notes after the results.", "values": {"band_gap_eV": 1.92, "gap_type": "direct", "valence_top_at": "Γ", "conduction_bottom_at": "Γ", "least_direct_gap_eV": 1.92, "band_gap_with_spin_orbit_eV": null}, "structure": {"cell": {"a": 5.437, "b": 13.101, "c": 5.071, "beta": 91.57}, "sites": [["Sr", "4e", 0, 0.1659, 0.25], ["Ir", "4e", 0, 0.4326, 0.25], ["O", "8f", 0.1864, 0.4551, 0.5762], ["O", "8f", 0.2239, 0.3346, 0.1533]], "relaxed_in": "r²SCAN", "starting_structure": "a calculated one from the Alexandria database"}, "ground_state": {"method": "r²SCAN", "program": "dft", "energy_above_hull_meV_per_atom": 21, "band_gap_eV": 0.75, "band_gap_with_spin_orbit_eV": 0.71, "magnetic_order": "antiferromagnetic"}, "notes_on_the_results": {"notes": ["HSE06 with spin–orbit coupling isn't set up here for magnets. The change that the coupling makes in r²SCAN would leave a gap of 1.88 eV, but what it does to this partly filled shell there needn't hold in HSE06.", "The remaining notes are on the crystal's structure and ground state.", "Another structure of this formula, one built by analogy with a form of SrUO₄, in space group Pbcm, lies 9 meV per atom below the crystal."]}, "run_times": {"this_property": ["HSE06 single point with band energies (12 atoms, 36 k-points, bands at 5 k-points, spin-polarised): 74 s on 16 vCPUs (AMD EPYC)."]}}